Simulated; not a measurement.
{"formula": "SrBr2", "space_group": "Pnma", "property": "band gap under pressure", "method": {"name": "r²SCAN+rVV10, from cells of slightly less and more volume with the shape and atoms relaxed, at 0 K", "program": "dft", "known_error": "In our tests of r²SCAN on nine mostly stiff crystals without moments, the gap's dE/d ln V was on average 1.0 eV from the measured one and its dE/dP 7 meV per GPa, though a soft crystal's error per GPa can be many times that."}, "notes": ["The remaining notes are on the crystal's structure and ground state.", "A real form can lie above another if it is made at high pressure or temperature. DFT can also misrank two forms, as r²SCAN puts rutile above anatase, and hcp Co above bcc.", "The gap of a halide in r²SCAN+rVV10 is typically 25 to 35% too narrow, by our tests."], "values": {"gap_slope_with_pressure_meV_per_GPa": 77.3, "gap_slope_with_log_volume_eV": -1.77, "least_direct_gap_slope_with_log_volume_eV": -1.77, "hydrostatic_bulk_modulus_GPa": 22.9}, "structure": {"cell": {"a": 11.279, "b": 4.675, "c": 7.753}, "sites": [["Sr", "4c", 0.1684, 0.25, 0.1377], ["Br", "4c", 0.3781, 0.25, 0.8833], ["Br", "4c", 0.3905, 0.25, 0.3817]], "relaxed_in": "r²SCAN+rVV10", "starting_structure": "a calculated one from the Materials Project"}, "ground_state": {"method": "r²SCAN+rVV10", "program": "dft", "energy_above_hull_meV_per_atom": 12, "band_gap_eV": 5.08, "magnetic_order": "none"}, "notes_on_the_results": {"notes": ["With 2% less and more volume (steps of 0.02 in ln V), and the shape and atoms relaxed, the pressure changes by +0.48 and −0.43 GPa, which is a bulk modulus of 22.9 GPa. Each 1% of volume changes a by 0.28%, b by 0.45% and c by 0.26%.", "The r²SCAN+rVV10 gap changes by +36 meV when squeezed and by −35 meV when stretched, so dE/d ln V is −1.77 eV and dE/dP is 77.3 meV per GPa.", "The gap stays direct, so the least direct gap has nearly the same slope.", "The remaining notes are on the crystal's structure and ground state.", "The crystal lies 12 meV per atom above another structure of this formula, a measured one (COD 1535424) in space group P4/n."]}, "run_times": {"this_property": ["r²SCAN+rVV10 relaxation in a fixed cell, 6 runs (12 atoms, 96 k-points): from 6 s (1 step) to 15 s (3 steps) on 16 vCPUs (AMD EPYC), summing to 64 s.", "r²SCAN+rVV10 single point with band energies, 3 runs (12 atoms, bands at 28 k-points): from 6 s (24 k-points) to 8 s (30 k-points) on 16 vCPUs (AMD EPYC), summing to 22 s.", "Together these used 23 vCPU-minutes."]}}